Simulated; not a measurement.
{"material": "amorphous SiO₂/largely crystalline HfO₂ with an oxide layer of 75% Li and 25% Sc", "family": "dipole layers between amorphous silica and largely crystalline hafnia", "design": {"dopant": "Li", "codopant": "Sc", "share": 25}, "added_cations_1e14_per_cm2": {"Li": 5.44, "Sc": 1.81}, "method": "Learned potentials made this structure. NEP89 quenched the two films, and PET-MAD relaxed them, and then, with every mass set to 25 u, melted the middle of the stack at 5000 K, held it at 3200 K for 4.5 ps, cooled it to 1400 K in 9 ps and then to 100 K, and relaxed it. r²SCAN at 500 eV (PAW, Γ point, dipole correction) then relaxed it for up to 12 steps, towards 0.12 eV/Å. Atoms tagged 0 stayed where the potentials put them, and those tagged 2 moved as one body. The undoped stacks' and crystalline oxides' values were calculated beforehand in the DFT code, with the same PAW files. A threshold shift is the vacuum step of a blank, which is the same stack with a layer of HfO₂, less this stack's.", "check_against_measurements": "This method missed its check: for six elements, differences between mean shifts were 0.32 V off, where 0.25 was allowed and predicting no change gives 0.44. That supports a large change's direction, and not its size. The other quantities are unchecked. No measured shift was compared for Li. Measured with Sc alone, in other stacks: −0.05 V for a whole film of its oxide, with fixed charge taken out (Adachi et al., ECS Transactions 11(4), 157, 2007).", "limits": "There is no silicon channel, gate metal or fixed charge, and the layer was put at the interface by hand. The potentials have no explicit long-range electrostatics. PET-MAD's energies favour large dipoles more than r²SCAN's do, so it probably exaggerates differences between layers. The slab's free faces can set its gap. The melt's height is fixed by an assumed volume for each oxide, which the added thickness mostly repeats.", "note": "This is one small glass. Its step scatters from glass to glass by 0.6 to 1.2 V, depending on the layer, so only the mean of many is a prediction. A state's shares are as the DFT code divides it among the atoms, and another division would give other shares.", "zero_of_the_shifts": "The blank only adds HfO₂ to HfO₂, which should shift nothing, yet its vacuum step lies 0.26 ± 0.05 V from that of the stack with no layer, for an unknown cause. So the zero of these shifts is unsure by about that much, and those from the blank were mostly more negative than the measured ones.", "threshold_shift_of_all_cells_V": {"mean": -0.676, "standard_error": 0.066, "cells": 127, "mean_from_the_stack_with_no_layer": -0.414}, "r2SCAN": {"vacuum_step_hafnia_less_silica_eV": -0.806, "slab_gap_eV": 4.276, "highest_filled_state_shares": {"O": 0.93, "Si": 0.01, "Hf": 0.01, "Li": 0.03, "Sc": 0.01}, "lowest_empty_state_shares": {"O": 0.39, "Si": 0.0, "Hf": 0.61, "Li": 0.0, "Sc": 0.0}, "threshold_shift_V": -0.871, "largest_force_left_eV_per_angstrom": 0.043, "dopants": {"Li": {"effective_coordination_number": 3.12, "oxygen_bond_angstrom": 1.949, "share_of_its_oxygens_on_Si": 0.53, "share_of_its_oxygens_on_Hf": 0.59}, "Sc": {"effective_coordination_number": 5.07, "oxygen_bond_angstrom": 2.059, "share_of_its_oxygens_on_Si": 0.6, "share_of_its_oxygens_on_Hf": 0.6}}, "Si_O_Si_bridges": 45, "oxygens_on_one_Si": 7, "O_O_bonds": 0}, "structure_from_the_learned_potentials": {"cell_angstrom": [10.5, 10.5, 28.0], "elements": "O O O O Si O O Si Si Si O O Si O O O O Si Si O O O O O Si Si O Si O O O O O Si Si Si O Si Si Si Si O O O O O O Si O O O O O O O O O O Si Si Si O O Si O O Si O O O Si O O O Hf O O Hf O O O Hf O O Hf O Hf Hf O O O O Hf Hf Hf O O O Hf Hf O O O O O O O Hf Hf Hf Hf O O Hf Hf O O O O Hf O O Hf Hf O Hf O Hf O O O Hf O O O O O O Hf O O O O O O O O O Li Li O Li Sc Li O Sc Li Li", "tags": "01001011111001110110111010011010100000000111001001101010000100000110111021211212122221222112111221122222221111111222111112112112121212122222121111111111111111", "positions_angstrom": [[6.782, 2.084, 7.573], [7.633, 8.008, 10.892], [2.41, 1.189, 8.37], [6.141, 0.869, 5.334], [1.02, 7.199, 11.298], [6.708, 7.78, 6.602], [3.668, 5.15, 12.189], [10.351, 0.328, 11.958], [10.325, 4.99, 9.848], [5.578, 9.863, 13.644], [1.165, 0.71, 10.812], [4.824, 8.987, 5.454], [7.979, 6.825, 7.02], [4.742, 2.529, 12.034], [4.632, 6.152, 9.953], [10.317, 7.998, 10.455], [10.348, 5.186, 8.255], [2.344, 0.38, 9.807], [8.84, 7.382, 9.951], [9.706, 1.882, 7.976], [0.93, 9.747, 12.819], [5.252, 7.306, 12.049], [8.968, 5.79, 10.302], [5.014, 4.557, 7.77], [5.084, 1.157, 11.206], [10.426, 5.354, 6.64], [1.465, 5.712, 6.188], [0.513, 3.218, 12.032], [2.228, 9.326, 9.332], [2.702, 5.34, 8.466], [10.401, 3.528, 10.528], [10.083, 3.88, 6.083], [10.391, 1.865, 12.653], [9.359, 0.531, 8.81], [7.016, 2.098, 5.96], [4.957, 0.007, 6.062], [5.346, 5.989, 5.512], [6.513, 0.741, 8.43], [1.21, 9.049, 8.094], [5.143, 7.518, 6.122], [9.977, 2.309, 6.429], [4.094, 9.376, 13.748], [6.749, 8.652, 13.39], [1.08, 5.757, 10.553], [9.336, 6.486, 6.144], [7.905, 10.429, 8.449], [3.706, 0.464, 10.717], [2.366, 6.455, 7.339], [0.948, 1.643, 6.094], [5.876, 0.206, 12.237], [6.081, 1.213, 9.926], [7.331, 5.355, 7.209], [0.585, 7.04, 12.835], [8.602, 1.874, 5.62], [3.862, 3.622, 10.006], [1.222, 7.476, 7.884], [6.362, 3.542, 5.56], [3.753, 7.246, 6.985], [2.174, 0.802, 6.774], [4.01, 6.569, 11.395], [5.979, 4.816, 6.49], [10.334, 9.829, 8.369], [5.356, 10.391, 7.659], [4.13, 4.898, 9.087], [1.809, 9.721, 6.746], [2.672, 7.531, 11.383], [3.593, 3.604, 11.606], [3.577, 0.885, 5.954], [9.3, 0.553, 10.457], [2.146, 3.072, 11.99], [6.853, 7.443, 12.273], [8.545, 7.534, 8.34], [7.637, 5.6, 20.84], [9.406, 1.709, 19.007], [2.385, 6.719, 21.137], [2.37, 6.971, 18.921], [7.689, 1.701, 16.965], [9.387, 1.467, 21.138], [9.55, 9.502, 18.544], [7.635, 8.126, 20.648], [2.089, 6.914, 15.034], [4.135, 4.135, 22.237], [4.127, 2.878, 20.654], [5.885, 8.091, 22.6], [2.385, 1.47, 21.138], [7.695, 6.719, 17.126], [5.887, 6.717, 21.132], [4.134, 9.384, 22.235], [2.388, 5.285, 22.666], [0.642, 1.572, 17.035], [8.986, 10.23, 12.769], [0.632, 8.125, 20.65], [7.64, 8.179, 18.459], [2.567, 0.466, 17.113], [4.279, 3.082, 18.402], [5.888, 5.283, 22.66], [0.633, 2.876, 20.656], [6.278, 0.083, 14.911], [5.973, 0.333, 17.103], [5.886, 1.468, 21.136], [9.386, 2.84, 22.608], [2.383, 8.092, 22.606], [5.885, 0.032, 22.663], [2.386, 0.034, 22.664], [4.135, 0.353, 20.844], [7.635, 2.875, 20.652], [6.029, 4.144, 18.235], [9.48, 5.782, 17.161], [7.546, 2.96, 18.564], [0.535, 2.993, 18.491], [4.265, 8.337, 18.505], [4.139, 7.135, 16.94], [6.006, 9.494, 18.653], [0.635, 9.381, 22.235], [7.636, 9.38, 22.233], [9.386, 0.03, 22.665], [3.473, 4.47, 17.314], [4.269, 9.728, 16.918], [5.864, 7.05, 19.054], [9.32, 0.451, 17.2], [9.444, 6.975, 19.053], [7.636, 0.351, 20.846], [2.391, 6.103, 16.93], [0.767, 8.616, 14.549], [9.385, 8.089, 22.603], [0.667, 8.309, 18.637], [2.396, 2.041, 18.903], [7.637, 4.134, 22.233], [5.901, 1.629, 18.96], [9.384, 5.283, 22.662], [0.892, 4.685, 17.473], [0.636, 4.132, 22.239], [2.278, 9.602, 18.561], [5.884, 2.843, 22.604], [0.48, 7.266, 16.955], [0.636, 0.349, 20.845], [0.638, 5.598, 20.846], [2.384, 2.842, 22.61], [9.387, 6.717, 21.133], [4.127, 8.128, 20.65], [9.947, 10.201, 15.463], [4.134, 5.602, 20.845], [4.246, 1.71, 16.92], [9.38, 7.817, 14.599], [7.614, 6.186, 12.839], [7.696, 9.589, 16.808], [9.129, 4.158, 18.328], [1.969, 9.746, 15.7], [10.069, 3.366, 14.626], [2.814, 9.7, 12.442], [0.181, 4.379, 13.106], [1.844, 5.721, 13.582], [8.309, 9.541, 14.562], [3.623, 8.526, 15.438], [9.337, 4.951, 15.37], [9.381, 5.998, 13.701], [7.772, 10.285, 11.38], [5.808, 5.895, 17.53]]}, "structure_after_r2SCAN": {"cell_angstrom": [10.5, 10.5, 28.0], "elements": "O O O O Si O O Si Si Si O O Si O O O O Si Si O O O O O Si Si O Si O O O O O Si Si Si O Si Si Si Si O O O O O O Si O O O O O O O O O O Si Si Si O O Si O O Si O O O Si O O O Hf O O Hf O O O Hf O O Hf O Hf Hf O O O O Hf Hf Hf O O O Hf Hf O O O O O O O Hf Hf Hf Hf O O Hf Hf O O O O Hf O O Hf Hf O Hf O Hf O O O Hf O O O O O O Hf O O O O O O O O O Li Li O Li Sc Li O Sc Li Li", "tags": "01001011111001110110111010011010100000000111001001101010000100000110111021211212122221222112111221122222221111111222111112112112121212122222121111111111111111", "positions_angstrom": [[6.782, 2.084, 7.573], [7.658, 8.038, 10.867], [2.41, 1.189, 8.37], [6.141, 0.869, 5.334], [1.065, 7.224, 11.249], [6.708, 7.78, 6.602], [3.71, 5.174, 12.171], [10.42, 0.348, 11.926], [10.345, 5.0, 9.848], [5.728, 10.004, 13.546], [1.196, 0.755, 10.771], [4.824, 8.987, 5.454], [7.979, 6.825, 7.02], [4.768, 2.549, 12.028], [4.668, 6.146, 9.938], [10.347, 8.009, 10.411], [10.348, 5.186, 8.255], [2.374, 0.382, 9.796], [8.865, 7.391, 9.946], [9.706, 1.882, 7.976], [1.031, 9.79, 12.748], [5.276, 7.365, 12.021], [8.996, 5.804, 10.319], [5.014, 4.557, 7.77], [5.116, 1.202, 11.167], [10.426, 5.354, 6.64], [1.465, 5.712, 6.188], [0.542, 3.23, 12.008], [2.244, 9.33, 9.322], [2.702, 5.34, 8.466], [10.441, 3.53, 10.499], [10.083, 3.88, 6.083], [10.422, 1.88, 12.627], [9.359, 0.531, 8.81], [7.016, 2.098, 5.96], [4.957, 0.007, 6.062], [5.346, 5.989, 5.512], [6.513, 0.741, 8.43], [1.21, 9.049, 8.094], [5.143, 7.518, 6.122], [9.977, 2.309, 6.429], [4.22, 9.612, 13.64], [6.818, 8.724, 13.352], [1.108, 5.773, 10.521], [9.336, 6.486, 6.144], [7.905, 10.429, 8.449], [3.74, 0.472, 10.71], [2.366, 6.455, 7.339], [0.948, 1.643, 6.094], [6.028, 0.27, 12.108], [6.055, 1.315, 9.862], [7.331, 5.355, 7.209], [0.635, 7.073, 12.778], [8.602, 1.874, 5.62], [3.85, 3.623, 10.001], [1.222, 7.476, 7.884], [6.362, 3.542, 5.56], [3.753, 7.246, 6.985], [2.174, 0.802, 6.774], [4.05, 6.595, 11.374], [5.979, 4.816, 6.49], [10.334, 9.829, 8.369], [5.356, 10.391, 7.659], [4.13, 4.898, 9.087], [1.809, 9.721, 6.746], [2.715, 7.542, 11.321], [3.614, 3.622, 11.607], [3.577, 0.885, 5.954], [9.333, 0.596, 10.435], [2.177, 3.083, 12.001], [6.874, 7.498, 12.253], [8.545, 7.534, 8.34], [7.942, 5.963, 20.557], [9.704, 2.051, 18.714], [2.69, 7.082, 20.854], [2.659, 7.327, 18.643], [7.984, 2.034, 16.666], [9.692, 1.83, 20.855], [9.856, 9.86, 18.288], [7.94, 8.489, 20.365], [2.347, 7.073, 14.798], [4.44, 4.498, 21.954], [4.432, 3.242, 20.37], [6.191, 8.454, 22.316], [2.69, 1.833, 20.855], [7.967, 7.064, 16.887], [6.192, 7.08, 20.848], [4.44, 9.747, 21.952], [2.693, 5.648, 22.383], [0.901, 1.916, 16.711], [9.077, 10.198, 12.692], [0.937, 8.488, 20.367], [7.914, 8.519, 18.216], [2.824, 0.766, 16.873], [4.581, 3.392, 18.13], [6.194, 5.646, 22.377], [0.938, 3.239, 20.372], [6.471, 0.28, 14.743], [6.223, 0.666, 16.877], [6.192, 1.831, 20.853], [9.691, 3.203, 22.325], [2.688, 8.455, 22.323], [6.19, 0.395, 22.38], [2.692, 0.397, 22.381], [4.44, 0.716, 20.561], [7.94, 3.238, 20.369], [6.322, 4.465, 17.911], [9.748, 6.123, 16.932], [7.848, 3.31, 18.267], [0.818, 3.325, 18.21], [4.548, 8.656, 18.242], [4.424, 7.449, 16.673], [6.268, 9.837, 18.421], [0.94, 9.744, 21.952], [7.941, 9.743, 21.95], [9.692, 0.393, 22.382], [3.736, 4.76, 17.07], [4.52, 10.054, 16.692], [6.156, 7.383, 18.773], [9.601, 0.775, 16.926], [9.755, 7.33, 18.772], [7.941, 0.714, 20.563], [2.69, 6.392, 16.699], [0.926, 8.698, 14.51], [9.69, 8.452, 22.32], [0.967, 8.677, 18.356], [2.675, 2.363, 18.613], [7.942, 4.497, 21.95], [6.211, 1.975, 18.684], [9.69, 5.646, 22.379], [1.158, 5.024, 17.208], [0.941, 4.495, 21.956], [2.557, 9.982, 18.377], [6.19, 3.206, 22.321], [0.758, 7.618, 16.667], [0.941, 0.712, 20.562], [0.943, 5.961, 20.563], [2.69, 3.206, 22.327], [9.693, 7.08, 20.85], [4.432, 8.491, 20.367], [10.145, 10.344, 15.256], [4.44, 5.965, 20.562], [4.522, 2.026, 16.652], [9.528, 7.869, 14.571], [7.618, 6.243, 12.834], [7.951, 9.914, 16.614], [9.43, 4.522, 18.144], [2.144, 9.905, 15.616], [10.116, 3.46, 14.595], [2.898, 9.853, 12.39], [0.208, 4.416, 13.043], [1.9, 5.759, 13.496], [8.451, 9.585, 14.51], [3.814, 8.784, 15.279], [9.45, 5.068, 15.281], [9.432, 6.072, 13.604], [7.851, 10.312, 11.344], [6.135, 6.243, 17.215]]}, "run_times": ["melt and quench of 2 cells with the learned potential PET-MAD, 64 runs (158 atoms): 2,094 to 6,253 s each on 4 vCPUs (AMD EPYC, Intel Xeon).", "r²SCAN relaxation, 127 runs (158 atoms): 86 to 1,004 s each on 16 vCPUs (AMD EPYC, Intel Xeon).", "HSE06 single point, 4 runs (158 atoms): 359 to 595 s each on 16 vCPUs (AMD EPYC, Intel Xeon)."]}